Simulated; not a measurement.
{"formula": "Ba7Au4O", "space_group": "C2/m", "property": "Bader charges", "method": {"name": "r²SCAN, with Bader's analysis of the density", "program": "our DFT code", "known_error": "In our tests on over 100 crystals, our DFT code's and VASP's mean charges of an element differed by 0.01 e in the median, and by about 0.3 e at most, in perchlorates, where our DFT code's match a calculation with all the electrons."}, "notes": ["Sites are numbered by element in the order of the structure's list, and are given only where an element's atoms differ by 0.05 e or more.", "A Bader charge is not an oxidation state: in a salt it's usually smaller, and in an alloy it also counts how the atoms share the space.", "Our own script averages the atoms' charges, and gives any maximum of the density on a bond between two like atoms of a non-metal or metalloid to those atoms.", "Electrons between the atoms, as in an electride, count as an atom's unless the density has a maximum there.", "The values leave out spin–orbit coupling."], "values": {"mean_charges_e": {"Ba": 1.15, "Au": -1.64, "O": -1.46}, "charges_of_unlike_sites_e": {"Ba1": 1.28, "Ba2": 1.09, "Ba3": 1.05, "Ba4": 1.23, "Au1": -1.78, "Au2": -1.5}, "mean_basin_volumes_Å3": {"Ba": 32.7, "Au": 46.9, "O": 22.1}}, "structure": {"cell": {"a": 17.4, "b": 5.479, "c": 12.129, "beta": 130.62}, "sites": [["Ba", "2a", 0, 0, 0], ["Ba", "4i", 0.1356, 0, 0.549], ["Ba", "4i", 0.2861, 0, 0.1483], ["Ba", "4i", 0.4357, 0, 0.7513], ["Au", "4i", 0.083, 0, 0.7896], ["Au", "4i", 0.2231, 0, 0.3602], ["O", "2b", 0, 0.5, 0]], "relaxed_in": "r²SCAN", "starting_structure": "a calculated one from the Alexandria database"}, "ground_state": {"method": "r²SCAN", "program": "our DFT code", "energy_above_hull_meV_per_atom": 90, "magnetic_order": "none"}, "run_times": {"this_property": ["Our DFT code, r²SCAN single point with Bader charges (12 atoms, 225 k-points): 19 s on 16 vCPUs (AMD EPYC)."]}}